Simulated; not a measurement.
{"formula": "C14H8Br2S2", "space_group": "C2/c", "property": "band gap", "method": {"name": "HSE06, without phonons or spin–orbit coupling, but for the values that name the coupling", "program": "dft", "known_error": ""}, "notes": ["Coordinates of k are in the reciprocal axes of the conventional cell."], "values": {"band_gap_eV": 3.74, "gap_type": "indirect", "valence_top_at": "Γ", "conduction_bottom_at": "zone-boundary point k = (1, 0, 0)", "least_direct_gap_eV": 3.79, "least_direct_gap_at": "zone-boundary point k = (1, 0, 0)", "band_gap_with_spin_orbit_eV": 3.74}, "structure": {"cell": {"a": 21.833, "b": 4.06, "c": 14.368, "beta": 103.54}, "sites": [["C", "8f", 0.0321, 0.1118, 0.2873], ["C", "8f", 0.0585, 0.1829, 0.6537], ["C", "8f", 0.0802, 0.0679, 0.7475], ["C", "8f", 0.0974, 0.3574, 0.6072], ["C", "8f", 0.1425, 0.1294, 0.7932], ["C", "8f", 0.1594, 0.416, 0.6555], ["C", "8f", 0.1824, 0.3039, 0.7487], ["H", "8f", 0.0477, 0.3625, 0.3077], ["H", "8f", 0.0797, 0.4471, 0.5349], ["H", "8f", 0.19, 0.4473, 0.12], ["H", "8f", 0.2304, 0.3557, 0.7865], ["S", "8f", 0.0197, 0.0798, 0.8985], ["Br", "8f", 0.1748, 0.0305, 0.4197]], "relaxed_in": "r²SCAN+rVV10", "starting_structure": "a measured one from the Crystallography Open Database"}, "ground_state": {"method": "r²SCAN+rVV10", "program": "dft", "energy_above_hull_meV_per_atom": 179, "band_gap_eV": 2.95, "magnetic_order": "none"}, "notes_on_the_results": {"notes": ["At their nearest, the two edges' k-points lie 0.30 Å⁻¹ apart.", "Spin–orbit coupling doesn't change the gap in r²SCAN on this structure, and so is taken not to change HSE06's."]}, "run_times": {"this_property": ["HSE06 single point with band energies (52 atoms, 20 k-points, bands at 3 k-points): 47 s on 32 vCPUs (Intel Xeon).", "r²SCAN single point, 2 runs (52 atoms): 6 s (20 k-points) and 14 s (81 k-points) on 16 vCPUs.", "r²SCAN single point with band energies, 2 runs (52 atoms, 20 k-points): 12 s (bands at 10 k-points) and 30 s (bands at 64 k-points) on 16 vCPUs (Intel Xeon).", "r²SCAN+SOC single point with band energies (52 atoms, 20 k-points, with a search for the band edges over many further k-points): 53 s on 16 vCPUs (Intel Xeon).", "Together these used 56 vCPU-minutes.", "Of these, the runs added for a study of the band edges with spin–orbit coupling (methods run: r²SCAN, r²SCAN+SOC) used 31 vCPU-minutes.", "A calculation may also rest on runs that weren't added for it."]}}